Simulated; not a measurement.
{"property": "adsorption energy beyond DFT", "adsorbate": "Hf(NMe2)4", "adsorbate_name": "tetrakis(dimethylamido)hafnium", "adsorbate_formula": "C8H24HfN4", "surface": "bare Mo(110)", "series": ["Adsorption of compounds of Hf on bare Mo(110), changing the ligands", "Adsorption of the compounds M(NMe2)4 on bare Mo(110), changing the central atom M", "Adsorption of Hf(NMe2)4 on the close-packed faces of bare metals, changing the metal", "Adsorption of Hf(NMe2)4 on the metals, nitrides and oxides that meet in selective deposition, changing the surface"], "definition": "The energy of the slab with one adsorbate, less those of the relaxed clean slab and the free adsorbate, so that a negative one means binding. It has no zero-point, thermal or spin–orbit term.", "slab": "The slab was cut from the bulk crystal, with 4 atomic layers. The lowest 2 are held at the bulk's places. Its cell has 64 Mo, and one adsorbate on one side, which is 0.89 per nm².", "structures": "A value beyond DFT is from single points on r²SCAN+rVV10's lattice and structures, and not at its own minimum. The structure with the adsorbate is the lowest found in which it stays whole, from poses that learned potentials proposed. Its Hf is bonded to 1 Mo of the surface; 3 of its N are each bonded to 1 Mo of the surface.", "methods": {"RPA": "Exact exchange and the RPA's correlation on PBEsol's orbitals, with PAW, cutoffs of 570 eV for the orbitals and 200 eV for the response, and the DFT code's own corrections for that cutoff and for the mesh. It takes the whole slab, without spin, in a cell 26 Å high, with a shifted 2×2 mesh, and the free adsorbate in a box. The slab has Fermi–Dirac smearing of 0.1 eV.", "the functionals": "Plane-wave PAW DFT, with a dipole correction and Gaussian smearing of 0.2 eV, extrapolated to none. r²SCAN+rVV10 relaxed the slabs at a cutoff of 570 eV with a Γ-centred 3×3 mesh. rev-vdW-DF2 and vdW-DF2 each relaxed the lowest structure and its references again, with no search of its own (so a looser form may be lower in it) and with the slab scaled to its own lattice, at 510 eV (570 for vdW-DF2). The free adsorbate is in a box, at Γ with 0.01 eV of smearing, relaxed from a conformer that the learned potential OrbMol chose. The DFT code's cutoffs are the middle of a smooth edge, and its single points have its search for lower electronic states. The slab's runs have no spin."}, "known_errors": {"beyond DFT": "This sort of face and adsorbate is unchecked against measurements. Against 16 measured energies of NH₃ and small organic molecules on Cu, Ag, Au and Pt, RPA erred by 0.12 eV (18%) on average, and missed our marks for changes between like cases; r²SCAN+rVV10 erred by 0.22 eV (31%) in the same cases. In tests of convergence alone, a finer mesh or a higher response cutoff moved the RPA by 0.01 eV (1%) on average.", "the functionals": "Against 16 measured energies of NH₃ and small organic molecules on Cu, Ag, Au and Pt, r²SCAN+rVV10 failed our check. It missed them by 0.22 eV on average (31% of their mean), always binding too strongly, and changes between like cases by 0.22 eV (42%). The other methods' errors in the energies were 11% in rev-vdW-DF2, 34% in vdW-DF2 and 55% in RPBE (4 cases). None of those adsorbates had Hf. Against the RPA on its own structures, on Cu, Ru, Mo and TiN, r²SCAN+rVV10 bound molecules more strongly by 0.42 eV on average (44%, in 38 cases), and atoms and radicals by 0.45 eV (12%, in 17). rev-vdW-DF2 did so by 21% and 13%. In 70 random cases, two searches that were at least as thorough as this one differed by over 0.05 eV in five (by up to 1.2 eV, or about 50%), and in a sixth only one of them found a minimum with the molecule whole. So a lower structure is missed in a few per cent or more. In 25 cases, 1.3 to 2 times the area moved the energy by 0.02 eV on average (1%), and 0.19 at most. On ten metallic faces two more held layers moved CO's and O's energies by 0.06 eV on average (2%), and by 0.13 at most."}, "adsorption_energy_eV": {"RPA": -3.07, "r²SCAN+rVV10": -3.71, "rev-vdW-DF2": -3.26, "vdW-DF2": -1.78}, "agreement": "All the methods agree on the sign.", "structure": {"about": "In Å, from the slab's nearest atom, with z along the outward normal.", "cell_ang": [[10.891, 0.0, 0.0], [-3.63, 10.268, 0.0], [0.0, 0.0, 31.0]], "adsorbate": ["Hf 2.17 -3.48 2.68", "C 5.28 -3.22 2.93", "N 4.08 -2.52 2.46", "C 4.13 -1.18 3.06", "H 6.19 -2.78 2.48", "H 5.40 -3.13 4.02", "H 5.27 -4.28 2.65", "H 4.11 -1.24 4.16", "H 3.31 -0.56 2.72", "H 5.06 -0.67 2.76", "C -0.90 -2.75 2.74", "N 0.41 -2.24 2.35", "C 0.44 -0.83 2.74", "H -1.72 -2.18 2.22", "H -1.02 -3.81 2.52", "H -1.11 -2.59 3.81", "H 1.40 -0.37 2.52", "H 0.22 -0.69 3.81", "H -0.37 -0.26 2.22", "C 2.97 -6.51 2.92", "N 1.91 -5.60 2.47", "C 0.66 -6.11 3.06", "H 2.92 -6.66 4.01", "H 3.96 -6.14 2.64", "H 2.85 -7.51 2.46", "H -0.21 -5.54 2.73", "H 0.49 -7.16 2.76", "H 0.71 -6.07 4.16", "C 3.00 -4.08 5.38", "N 1.94 -3.32 4.73", "C 1.09 -2.72 5.73", "H 3.67 -4.55 4.64", "H 3.63 -3.45 6.02", "H 2.60 -4.90 6.00", "H 0.29 -2.14 5.27", "H 0.62 -3.48 6.38", "H 1.66 -2.05 6.39"], "nearest_atoms_of_the_slab": ["Mo 0.00 0.00 0.00", "Mo -1.84 -2.60 0.00", "Mo 0.94 -2.61 0.15", "Mo 3.66 -2.56 0.18", "Mo 1.80 -5.19 0.18", "Mo 2.75 -7.75 -0.01", "Mo 6.39 -2.60 -0.01", "Mo 2.75 0.00 -0.03", "Mo -0.92 -5.19 -0.03", "Mo 5.48 -0.02 -0.01", "Mo 0.01 -7.75 -0.01", "Mo 4.54 -5.15 -0.03", "Mo -2.73 -0.02 0.00", "Mo 5.48 -7.72 -0.01", "Mo 7.27 -5.19 -0.01"]}, "run_times": ["the RPA on PBEsol's orbitals, in the DFT code, 2 runs (64 to 101 atoms): 246 to 278 s each on one H200.", "the RPA on PBEsol's orbitals, for the free adsorbate, in the DFT code (37 atoms): 140 s on one H200."]}